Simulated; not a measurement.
{"formula": "CuAlS2", "space_group": "I-42d", "property": "relaxed structure and ground state", "method": {"name": "PBEsol", "program": "dft", "in_general": "The crystal is relaxed with density functional theory in a plane-wave PAW code, using PBEsol, a GGA functional, with spin. DFT starts from a learned potential's guess (PET-MAD or PET-OMat) where that lies near the starting structure, and from the starting structure too where the guess goes far. A few collinear magnetic orders are tried wherever a moment survives, and the relaxation keeps the starting symmetry unless such an order lowers it. All this is at 0 K, for perfectly ordered crystals, without zero-point energy, spin–orbit coupling, a Hubbard U or long-range dispersion forces."}, "structure": {"cell": {"a": 5.254, "c": 10.462}, "sites": [["Cu", "4a", 0, 0, 0], ["Al", "4b", 0, 0, 0.5], ["S", "8d", 0.2515, 0.25, 0.125]], "relaxed_in": "PBEsol", "starting_structure": "a measured one from the Crystallography Open Database", "before_relaxation": {"space_group": "I-42d", "cell": {"a": 5.334, "c": 10.444}, "sites": [["Cu", "4a", 0, 0, 0], ["Al", "4b", 0, 0, 0.5], ["S", "8d", 0.268, 0.25, 0.125]]}}, "values": {"volume_Å3_per_atom": 18.05, "density_g_per_cm3": 3.56, "formation_energy_eV_per_atom": -0.831, "band_gap_eV": 1.73, "least_direct_gap_eV": 1.73, "magnetic_order": "none"}, "measured": ["Measured at an unlisted temperature: a = 5.334 Å and c = 10.444 Å (Brandt et al., Solid State Communications, 1973; COD 9009930). The relaxed volume is 2.8% smaller. In the measured cell, the relaxed fractional coordinates put every atom within 0.09 Å of its measured place."], "notes_on_the_results": {"notes": ["Relaxed CuAlS₂: space group I-42d, 8 atoms in the primitive cell, 18.05 Å³ per atom, 3.56 g/cm³", "Neighbours: Cu has 4 S at 2.28 Å [CuS₄ tetrahedron]. Al has 4 S at 2.27 Å [AlS₄ tetrahedron]. S has 2 Al at 2.27 Å and 2 Cu at 2.28 Å. The shortest Cu–Cu distance is 3.71 Å, Cu–Al 3.71 Å and Al–Al 3.71 Å.", "Formation energy: −0.831 eV per atom, from fcc Cu (space group Fm-3m), fcc Al (space group Fm-3m) and orthorhombic S₈ (space group Fddd).", "Magnetism: no moments survive from a start with parallel spins.", "Band gap (PBEsol): 1.73 eV, direct, at Γ."]}, "run_times": {"this_calculation": ["PBEsol single point, 2 runs (8 atoms): 4 s (75 k-points, spin-polarised) and 5 s (245 k-points) on 4 vCPUs.", "PBEsol relaxation (8 atoms, 75 k-points, 5 steps): 6 s on 4 vCPUs (AMD EPYC).", "PBEsol single point with band energies, 2 runs (8 atoms, 75 k-points): 2 s (bands at 3 k-points) and 4 s (bands at 55 k-points) on 4 vCPUs (AMD EPYC).", "Together these used 84 vCPU-seconds."]}}